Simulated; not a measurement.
{"formula": "Hf2MnCo5B2", "space_group": "P4/mbm", "property": "Bader charges", "method": {"name": "r²SCAN, with Bader's analysis of the density", "program": "our DFT code", "known_error": "In our tests on over 100 crystals, our DFT code's and VASP's mean charges of an element differed by 0.01 e in the median, and by about 0.3 e at most, in perchlorates, where our DFT code's match a calculation with all the electrons."}, "notes": ["Sites are numbered by element in the order of the structure's list, and are given only where an element's atoms differ by 0.05 e or more.", "A Bader charge is not an oxidation state: in a salt it's usually smaller, and in an alloy it also counts how the atoms share the space.", "Our own script averages the atoms' charges, and gives any maximum of the density on a bond between two like atoms of a non-metal or metalloid to those atoms.", "Electrons between the atoms, as in an electride, count as an atom's unless the density has a maximum there.", "The values leave out spin–orbit coupling.", "The remaining notes are on the crystal's structure and ground state.", "r²SCAN can give a metal moments that are too large, or that the real one lacks, and can choose the wrong order."], "caution": "The crystal's structure or ground state is in some doubt; see the notes after the results.", "structure": {"cell": {"a": 8.672, "c": 3.018}, "sites": [["Hf", "4g", 0.1772, 0.6772, 0], ["Mn", "2a", 0, 0, 0], ["Co", "2c", 0, 0.5, 0.5], ["Co", "8j", 0.0674, 0.2223, 0.5], ["B", "4g", 0.3815, 0.8815, 0]], "relaxed_in": "r²SCAN", "starting_structure": "a calculated one from the Open Quantum Materials Database"}, "values": {"mean_charges_e": {"Hf": 1.66, "Mn": 0.43, "Co": -0.49, "B": -0.64}, "charges_of_unlike_sites_e": {"Co1": -0.39, "Co2": -0.52}, "mean_basin_volumes_Å3": {"Hf": 12.0, "Mn": 11.7, "Co": 12.2, "B": 8.3}}, "ground_state": {"method": "r²SCAN", "program": "our DFT code", "energy_above_hull_meV_per_atom": 0, "magnetic_order": "ferromagnetic", "kind_of_order_is_decided_in_this_method": false}, "notes_on_the_results": {"notes": ["The remaining notes are on the crystal's structure and ground state.", "The magnetic order is undecided, since the lowest states are too close to rank with confidence."]}, "run_times": {"this_property": ["Our DFT code, r²SCAN single point with Bader charges (20 atoms, 352 k-points, spin-polarised): 56 s on 16 vCPUs (AMD EPYC)."]}}